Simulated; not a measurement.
{"subject": "Diffusion of one Si adatom on Ag(111)", "series": ["Adatoms on Ag(111), in which the adatom changes", "Si adatoms on metals' close-packed faces, in which the substrate's metal changes"], "substrate": "The cell has Ag₆₄ and one adatom, in 11.53 × 11.53 Å at 60°, and is 22.6 Å high. It was cut from the fcc crystal (a = 4.077 Å in r²SCAN+rVV10), with close-packed rows along x, and its lowest 32 atoms are held. The clean slab was relaxed in each semilocal method, also from one random shake, which found nothing lower by over 0.02 eV. No other reconstruction was tried, whatever the real face does.", "method": {"r²SCAN+rVV10": "Plane-wave PAW in the DFT code, with a cutoff of 450 eV (the middle of a smooth one), 3 × 3 k-points centred on Γ, Gaussian smearing of 0.15 eV extrapolated to zero, and a dipole correction. Sites and saddles were run without spin, unless a test of each found a lower magnetic state. Each site and saddle is converged to 0.03 eV/Å on DFT's own forces, and each saddle's DFT curvature along its path is negative or nearly zero, unless a doubt says otherwise. Forces had an SCF tolerance of 1e-6 eV an atom, which is looser than the default. Each energy had the default, and the program's search for lower electronic states.", "PBEsol": "Converged in the same way at its own lattice constant (-0.6%), with a cutoff of 420 eV. Its points began at r²SCAN+rVV10's, and it had no search of its own for other sites or paths.", "RPBE": "Converged in the same way at its own lattice constant (+3.3%), with a cutoff of 420 eV. Its points began at r²SCAN+rVV10's, and it had no search of its own for other sites or paths.", "search": "The learned potential PET-MAD-S v1.6.0, corrected to this case's 19 r²SCAN+rVV10 points, proposed the structures. From 6 unlike places it found 2 sites and traced 2 paths between sites, and 4 exchanges with one surface atom, of which DFT followed the lowest if it came within about 0.6 eV of the hops. Every energy here is DFT's, but which sites a saddle joins, and the stability of each point in other directions, rest on that corrected potential.", "left_out": "The energies have no zero-point or thermal part, and no spin–orbit coupling. The cell is neutral, and the surface has no defects but those named."}, "known_errors": ["Against 87 measured barriers on flat faces, mostly of metals, r²SCAN+rVV10's median error is 26% (0.08 eV), more often too high than too low, which misses our mark of 20%. Between cases that share an adatom or a substrate and differ by over 0.1 eV, it has the right order in 169 of 186 pairs, with a mean error of 47% of the mean difference. The measurements have errors too, and those of different laboratories sometimes differ severalfold. On the 67 that all three have, the median errors are 25% in r²SCAN+rVV10, 26% in PBEsol and 19% in RPBE.", "Against 26 measured adsorption energies of metal atoms, nearly all on metals, r²SCAN+rVV10's median error is 26% (0.53 eV; always guessing the measured median gives 15%), and it binds too strongly in 21. That misses our mark of 10%.", "A harder search from other starts, begun on another potential, was made for 24 random cases of this sort. It changed none of 31 barriers by over 0.03 eV, and 2 more had a value in only one of the searches. Rearranged structures are only met by chance, and it met one over 0.1 eV below the usual search's lowest in 1 of those cases. In one its lowest site was 1.6 eV (20%) higher.", "In 15 random cases on flat metals, two more layers with a finer k-mesh and more vacuum changed barriers by a mean of 0.01 eV (2% of their mean size) and at most 0.03 eV, and adsorption energies by a mean of 0.04 eV (1% or less of their mean size) and at most 0.14 eV. In 1 case the larger cell gave no barrier. In one more the two cells' lowest sites were unlike structures, 2.8 eV apart.", "In 11 random cases on flat metals, a wider cell changed barriers by a mean of 0.01 eV (3% of their mean size) and at most 0.07 eV, and adsorption energies by a mean of 0.04 eV (1% of their mean size) and at most 0.11 eV. In one more the two cells' lowest sites were unlike structures, 1.1 eV apart."], "meanings": "An adsorption energy is from the clean slab and the free atom, and is negative where the atom binds. A barrier for hopping is the highest saddle on the lowest route that was found from the adatom's lowest site to a copy of it, less that site's energy. A structure counts as rearranged, and not as a site, if an atom of the slab has left its place, or if the adatom lies over 2 Å below where it would touch the slab from above (by covalent radii). In an exchange the adatom takes a surface atom's place, and that atom becomes the adatom. Its barrier also counts from the lowest site.", "energies_eV": {"barrier for hopping, in the easiest direction": {"r²SCAN+rVV10": 0.084, "PBEsol": 0.093, "RPBE": 0.058}, "barrier for exchange with a surface atom": {"r²SCAN+rVV10": 0.629, "PBEsol": 0.67, "RPBE": 0.37}, "adsorption energy": {"r²SCAN+rVV10": -3.266, "PBEsol": -3.635, "RPBE": -2.711}}, "agreement_between_methods": ["The barrier for hopping spans 0.035 eV among these 3 methods, or 45% of their mean size.", "The adsorption energy spans 0.924 eV among these 3 methods, or 29% of their mean size.", "Of the easiest hop and exchange, the easiest hop is lower in r²SCAN+rVV10, PBEsol and RPBE.", "They agree on the sign of each energy that more than one of them gives."], "rates_per_second": {"about": "At 25, 100, 250 and 400 °C, for crossing one copy of that saddle from the site that its barrier counts from, by transition-state theory with no tunnelling or recrossing. Every method takes r²SCAN+rVV10's prefactors, which treat the adatom alone, on a held slab, as a quantum harmonic oscillator. The prefactors haven't been checked against measurements, and an error of 0.1 eV in a barrier changes a rate 49-fold at 25 °C and 5.6-fold at 400 °C.", "hopping, in the easiest direction": {"prefactor": "3.6e12, 3.5e12, 3.5e12, 3.5e12 (from vibrations of 4.8, 4.8 and 7.7 THz at the site, and 6.5 and 7.7 THz across the saddle)", "note": "The barrier is under 3 kT from 25 °C in RPBE, and from 100 °C in r²SCAN+rVV10 and PBEsol. The motion is then no longer by separate hops, and the rate is only a scale.", "r²SCAN+rVV10": "1.4e11, 2.6e11, 5.5e11, 8.3e11", "PBEsol": "9.5e10, 2.0e11, 4.5e11, 7.1e11", "RPBE": "3.7e11, 5.8e11, 9.8e11, 1.3e12", "fastest_over_slowest": "3.9, 3, 2.2, 1.8"}, "exchange with a surface atom": {"prefactor": "3.6e12, 3.5e12, 3.5e12, 3.5e12 (assumed to be that for hopping in the easiest direction, so these rates may be tenfold off or more)", "r²SCAN+rVV10": "8.3e1, 1.1e4, 3.1e6, 6.9e7", "PBEsol": "1.7e1, 3.2e3, 1.2e6, 3.4e7", "RPBE": "2.0e6, 3.6e7, 9.7e8, 6.0e9", "fastest_over_slowest": "1.2e5, 1.1e4, 7.8e2, 1.8e2"}}, "routes_in_r²SCAN+rVV10": {"barrier for hopping, in the easiest direction": "Routes of this height span the whole plane. On the corrected potential one of them has 2 moves, of 1.7 and 1.7 Å, and advances by (2.9, 0.0) Å.", "barrier for exchange with a surface atom": "On the corrected potential the Ag atom that is pushed out ends 2.7 Å from where the adatom was."}, "sites_and_saddles_in_r²SCAN+rVV10": {"lowest site": {"place": "an fcc hollow (above no atom of the second layer)", "nearest_neighbours_A": "3 Ag at 2.46", "height_over_the_clean_slab's_outermost_atom_A": 1.75, "most_displaced_atom_of_the_slab": "Ag, by 0.09 Å", "adatom's_Bader_charge_e": 0.3, "adatom's_Hirshfeld_moment_muB": 0.0, "change_in_the_work_function_eV": 0.13, "atoms_around_the_adatom_A": "Si 0.00 0.00 0.00; Ag -1.51 -0.87 -1.73; Ag 1.51 -0.88 -1.73; Ag 0.00 1.75 -1.73; Ag 2.87 1.66 -1.72; Ag -2.87 1.66 -1.72; Ag 0.00 -3.32 -1.72"}, "saddle of the hop": {"energy_over_the_lowest_site_eV": 0.084, "place": "0.2 Å from a bridge", "nearest_neighbours_A": "2 Ag at 2.40, 1 Ag at 2.69", "height_over_the_clean_slab's_outermost_atom_A": 1.72, "most_displaced_atom_of_the_slab": "Ag, by 0.19 Å", "adatom's_Bader_charge_e": 0.29, "adatom's_Hirshfeld_moment_muB": 0.0, "change_in_the_work_function_eV": 0.12, "adatom's_rough_share_of_the_motion_along_the_path": 0.86, "atoms_around_the_adatom_A": "Si 0.00 0.00 0.00; Ag 1.01 1.30 -1.75; Ag -0.62 -1.53 -1.75; Ag -1.89 1.09 -1.56; Ag 2.25 -1.30 -1.60; Ag -0.52 0.30 -4.03; Ag -0.53 3.66 -1.72; Ag -3.44 -1.37 -1.72"}, "saddle of the exchange": {"energy_over_the_lowest_site_eV": 0.629, "nearest_neighbours_A": "1 Ag at 2.33, 2 Ag at 2.42", "height_over_the_clean_slab's_outermost_atom_A": 1.5, "most_displaced_atom_of_the_slab": "Ag, by 1.64 Å, with its neighbours 1 Si at 2.33, 2 Ag at 2.68, 2 Ag at 3.10 Å", "adatom's_Bader_charge_e": 0.41, "adatom's_Hirshfeld_moment_muB": 0.0, "change_in_the_work_function_eV": 0.02, "adatom's_rough_share_of_the_motion_along_the_path": 0.31, "atoms_around_the_adatom_A": "Si 0.00 0.00 0.00; Ag -2.01 -1.18 -0.12; Ag 0.25 1.86 -1.53; Ag 1.73 -0.73 -1.53; Ag -2.59 1.58 -1.41; Ag 0.09 -3.06 -1.42; Ag 3.13 1.80 -1.51; Ag -1.23 0.91 -3.81; Ag 0.18 -1.54 -3.81"}, "end of the exchange": {"nearest_neighbours_A": "1 Ag at 2.40, 1 Ag at 2.57, 2 Ag at 2.60, 1 Ag at 2.62, 1 Ag at 2.80, 1 Ag at 2.84, 1 Ag at 2.88", "height_over_the_clean_slab's_outermost_atom_A": -0.25, "most_displaced_atom_of_the_slab": "Ag, by 1.96 Å, with its neighbours 1 Si at 2.40, 1 Ag at 2.71, 1 Ag at 2.78, 1 Ag at 3.24 Å", "place": "in the place of the atom that it pushed out", "adatom's_Bader_charge_e": 0.21, "adatom's_Hirshfeld_moment_muB": 0.0, "change_in_the_work_function_eV": -0.34, "atoms_around_the_adatom_A": "Si 0.00 0.00 0.00; Ag -1.30 -0.55 1.94; Ag 2.55 -0.18 0.26; Ag 1.10 2.35 0.26; Ag 1.08 -1.03 -2.13; Ag -0.38 1.50 -2.12; Ag 1.00 -2.60 0.26; Ag -1.79 2.19 0.28; Ag -1.78 -0.99 -2.03; Ag -1.88 -2.71 0.28; Ag -3.39 -0.21 0.24; Ag 2.53 1.49 -2.10; Ag -0.39 -3.52 -2.09; Ag -3.28 1.48 -2.09"}, "other site 1": {"energy_over_the_lowest_site_eV": 0.06, "place": "an hcp hollow (above an atom of the second layer)", "nearest_neighbours_A": "3 Ag at 2.46", "height_over_the_clean_slab's_outermost_atom_A": 1.77, "most_displaced_atom_of_the_slab": "Ag, by 0.09 Å", "adatom's_Bader_charge_e": 0.3, "adatom's_Hirshfeld_moment_muB": 0.0, "change_in_the_work_function_eV": 0.13, "atoms_around_the_adatom_A": "Si 0.00 0.00 0.00; Ag 0.00 -1.75 -1.73; Ag -1.51 0.88 -1.73; Ag 1.51 0.88 -1.73; Ag -2.87 -1.66 -1.75; Ag 2.87 -1.66 -1.75; Ag 0.00 3.32 -1.75; Ag 0.00 0.00 -4.08"}}, "clean_surface": {"work_function_eV": {"r²SCAN+rVV10": 4.53, "PBEsol": 4.61, "RPBE": 4.25}, "top_layer's_d_band_centre_from_the_Fermi_level_eV": {"r²SCAN+rVV10": {"Ag": -4.45}}}, "free_atom": {"moment_muB": {"r²SCAN+rVV10": 2.0, "PBEsol": 2.0, "RPBE": 2.0}}, "run_times": ["r²SCAN+rVV10 relaxation of a bulk metal in the DFT code (1 atoms): 8 s on 8 vCPUs (AMD EPYC).", "r²SCAN+rVV10 relaxation of a clean slab (64 atoms): 305 s on 16 vCPUs (AMD EPYC).", "search for sites and paths on the learned potential PET-MAD-S v1.6.0 (65 atoms): 213 s on 8 vCPUs (Intel Xeon).", "r²SCAN+rVV10 single points that steer the search in the DFT code, 4 runs (65 atoms): 106 to 602 s each on 16 vCPUs (AMD EPYC, Intel Xeon).", "search for sites and paths on the learned potential PET-MAD-S v1.6.0, corrected to the DFT points so far, 4 runs (65 atoms): 204 to 471 s each on 8 vCPUs (AMD EPYC, Intel Xeon).", "r²SCAN+rVV10 points that settle a minimum, and its search for lower states, in the DFT code, 3 runs (65 atoms): 535 to 1,435 s each on 16 vCPUs (Intel Xeon, Intel Xeon 6975P-C).", "r²SCAN+rVV10 points that settle a saddle, and its search for lower states, in the DFT code, 2 runs (65 atoms): 822 to 879 s each on 16 vCPUs (AMD EPYC 9755, Intel Xeon).", "r²SCAN+rVV10 single point of a clean slab, with the search for lower states, in the DFT code (64 atoms): 282 s on 16 vCPUs (AMD EPYC).", "r²SCAN+rVV10 states of a free atom in the DFT code (1 atoms): 172 s on 8 vCPUs (AMD EPYC).", "r²SCAN+rVV10 single points for the adatom's vibrations in the DFT code, 2 runs (65 atoms): 319 to 372 s each on 16 vCPUs (Intel Xeon, Intel Xeon 6975P-C).", "PBEsol relaxation of a bulk metal in the DFT code (1 atoms): 8 s on 8 vCPUs (AMD EPYC).", "PBEsol relaxation of a clean slab, 2 runs (64 atoms): 17 to 150 s each on 16 vCPUs (AMD EPYC).", "PBEsol single point of a clean slab, with the search for lower states, in the DFT code (64 atoms): 175 s on 16 vCPUs (AMD EPYC).", "PBEsol states of a free atom in the DFT code (1 atoms): 39 s on 8 vCPUs (AMD EPYC).", "PBEsol points that settle a minimum, and its search for lower states, in the DFT code, 2 runs (65 atoms): 211 to 214 s each on 16 vCPUs (AMD EPYC).", "PBEsol points that settle a saddle, and its search for lower states, in the DFT code, 2 runs (65 atoms): 499 to 1,153 s each on 16 vCPUs (AMD EPYC 9755, Intel Xeon).", "RPBE relaxation of a bulk metal in the DFT code (1 atoms): 8 s on 8 vCPUs (AMD EPYC).", "RPBE relaxation of a clean slab, 2 runs (64 atoms): 17 to 169 s each on 16 vCPUs (AMD EPYC).", "RPBE single point of a clean slab, with the search for lower states, in the DFT code (64 atoms): 179 s on 16 vCPUs (AMD EPYC).", "RPBE states of a free atom in the DFT code (1 atoms): 31 s on 8 vCPUs (AMD EPYC).", "RPBE points that settle a minimum, and its search for lower states, in the DFT code, 2 runs (65 atoms): 213 to 344 s each on 16 vCPUs (AMD EPYC, Intel Xeon).", "RPBE points that settle a saddle, and its search for lower states, in the DFT code, 2 runs (65 atoms): 260 to 299 s each on 16 vCPUs (AMD EPYC)."]}